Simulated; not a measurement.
{"formula": "Ho4NiB14", "space_group": "P4/mnc", "property": "orbital make-up of the electronic states", "method": {"name": "r²SCAN, with Löwdin's projections of the states", "program": "our DFT code", "known_error": "In our tests on 61 crystals, our DFT code and VASP agreed within 0.05 eV on a centre and 1 point on a share nine times in ten, but another choice of orbitals often changes a share by 10 to 60% of itself, and typically moves a centre by 0.1 eV, or by 0.3 for an early metal's d and 0.7 for a metal's p."}, "notes": ["Our DFT code projects the states on free atoms' orbitals, made orthogonal by Löwdin's method, and our own script averages over energy, so counts and shares are approximate.", "A shell's centre is the mean energy of the middle 80% of its filled states, over all its element's atoms, and its marks are the means around their 10% and 90% points. Its count includes its share of the bonds, so a formally empty shell has one too.", "Energies are from the Fermi level, and states are counted down to −12 eV, or −17 for Ho 5d and B 2p. A shell may have gaps between its marks, so its centre is a mean and needn't be a level. Weight in a distant band can pull a mark far out, and the centre too.", "Densities of states are of both spins, and are converged to about 5%, except beside narrow peaks and in dips. Those at the Fermi level are averaged over about 0.1 eV, so beside a steep edge they take in its tail.", "The rest of the states lies in shells that aren't named, such as most elements' outer s, or in no orbital, as between the atoms. Most metals' empty p shells aren't projected on, so their neighbours' counts and shares take in part of that weight.", "The d shell of Ho is wide enough to take in part of the neighbours' states, so its weight in the filled states and at the Fermi level can be too high.", "The remaining notes are on the crystal's structure and ground state.", "Ho is calculated as trivalent, with its 4f electrons held in the core, so their moment and levels are left out. Its PAW file is pslibrary's, regenerated with an added f projector that was set by agreement with VASP."], "values": {"filled_shells": {"Ho 5d": {"electrons_per_atom": 2.0, "centre_eV": -3.98, "lower_mark_eV": -9.6, "upper_mark_eV": -0.7}, "Ni 3d": {"electrons_per_atom": 8.7, "centre_eV": -3.04, "lower_mark_eV": -4.9, "upper_mark_eV": -1.2}, "B 2p": {"electrons_per_atom": 2.5, "centre_eV": -4.79, "lower_mark_eV": -10.2, "upper_mark_eV": -1.5}}, "states_at_the_fermi_level_per_eV_per_atom": 0.12, "mean_states_per_eV_per_atom_in_ranges_from_the_fermi_level": {"−1.5 to 0 eV": 0.21, "−0.3 to 0 eV": 0.14, "0 to 0.3 eV": 0.23, "0 to 1.5 eV": 0.15}, "shares_at_the_fermi_level_percent": {"B 2p": 47, "Ho 5d": 33, "Ni 3d": 15, "the rest": 5}, "states_at_the_fermi_level_per_eV_per_atom_of_its_element": {"Ho 5d": 0.19, "Ni 3d": 0.34, "B 2p": 0.078}}, "structure": {"cell": {"a": 7.195, "c": 7.445}, "sites": [["Ho", "8h", 0.1938, 0.3313, 0], ["Ni", "2a", 0, 0, 0], ["B", "4e", 0, 0, 0.3887], ["B", "8g", 0.0892, 0.5892, 0.25], ["B", "16i", 0.0391, 0.8256, 0.2314]], "relaxed_in": "r²SCAN", "starting_structure": "a measured one from the Crystallography Open Database"}, "ground_state": {"method": "r²SCAN", "program": "our DFT code", "energy_above_hull_meV_per_atom": 0, "magnetic_order_without_4f_moments": "none"}, "notes_on_the_results": {"notes": ["Within 1.5 eV of the Fermi level the density of states, per eV and atom and averaged over about 0.1 eV, is highest (0.35) at −0.85 eV. Within 1.5 eV of the Fermi level it is lowest (0.065) at +0.65 eV."]}, "run_times": {"this_property": ["Our DFT code, r²SCAN single point with density of states (38 atoms, 5×5×5 k-mesh, 9×9×9 k-mesh for the density of states): 42 s on 16 vCPUs (AMD EPYC)."]}}